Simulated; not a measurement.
{"formula": "Li4MgPt2In", "space_group": "P-4m2", "property": "relaxed structure and formation energy", "method": {"name": "r²SCAN", "program": "our DFT code", "known_error": "On alloys and other crystals with few anions or none in our tests, it missed measured formation enthalpies by 0.05 eV per atom and volumes by 1.5% on average. Its competing phases and elements may have used any of our builds. Put on one zero, their energies agreed within 0.13 meV per atom in nine of ten, but about one magnetic run in fifty ended in another state."}, "notes": ["A learned potential took the relaxation's first steps, and DFT finished it. No distortion of lower symmetry was looked for, except any that an order of spins or orbitals brings, so the crystal may be unstable against one.", "The values with spin–orbit coupling rest on a further run, with no atom moved. All the others leave it out. In our tests on six compounds, our DFT code and VASP differed by 0.01 eV per atom on average in the coupling's effect on the formation energy.", "The hull is built from a list of measured and predicted phases of these elements, in the same method. Most of those were relaxed by a learned potential and then loosely by DFT, which in a few left the potential's cell as it was.", "In our tests the cohesive energies of 22 transition metals missed by 0.4 eV per atom on average, and a compound carries its elements' errors in proportion.", "The states at the Fermi level are averaged over about 0.1 eV.", "A label such as Li1 counts that element's sites, in the structure's order.", "The formation energy is relative to bcc Li, hcp Mg, fcc Pt and tetragonal In.", "Our list of phases has no other structure of this formula, so none was compared."], "structure": {"cell": {"a": 4.47, "c": 6.212}, "sites": [["Li", "1a", 0, 0, 0], ["Li", "1c", 0.5, 0.5, 0.5], ["Li", "2g", 0, 0.5, 0.2424], ["Mg", "1b", 0.5, 0.5, 0], ["Pt", "2g", 0, 0.5, 0.7526], ["In", "1d", 0, 0, 0.5]], "relaxed_in": "r²SCAN", "before_relaxation": {"source": "a calculated one from the Open Quantum Materials Database", "space_group": "P-4m2", "cell": {"a": 4.46, "c": 6.268}, "sites": [["Li", "1a", 0, 0, 0], ["Li", "1c", 0.5, 0.5, 0.5], ["Li", "2g", 0, 0.5, 0.2423], ["Mg", "1b", 0.5, 0.5, 0], ["Pt", "2g", 0, 0.5, 0.7558], ["In", "1d", 0, 0, 0.5]]}}, "values": {"formation_energy_eV_per_atom": -0.585, "energy_above_hull_meV_per_atom": 6, "cohesive_energy_eV_per_atom": 3.31, "band_gap_eV": 0.0, "states_at_fermi_level_per_eV_per_atom": 0.31, "unenhanced_sommerfeld_coefficient_mJ_per_K2_per_mol_of_atoms": 0.74, "density_g_per_cm3": 7.45, "volume_Å3_per_atom": 15.51, "magnetic_order": "none", "formation_energy_with_spin_orbit_eV_per_atom": -0.565, "band_gap_with_spin_orbit_eV": 0.0, "states_at_fermi_level_with_spin_orbit_per_eV_per_atom": 0.3, "dimensions_of_bonding": 3, "is_polar": false, "nearest_neighbours_Å": {"Li–Li": 2.69, "Li–Mg": 2.69, "Li–Pt": 2.71, "Pt–In": 2.73}, "neighbours": {"Li1": "4 Li at 2.69 Å, 4 Pt at 2.71 Å, 2 In at 3.11 Å and 4 Mg at 3.16 Å", "Li2": "4 Pt at 2.73 Å, 4 Li at 2.75 Å, 2 Mg at 3.11 Å and 4 In at 3.16 Å", "Li3": "4 Li (2 at 2.69 and 2 at 2.75 Å), 2 Mg at 2.69 Å, 2 In at 2.75 Å and 6 Pt (1 at 3.04, 4 at 3.16 and 1 at 3.17 Å)", "Mg": "10 Li (4 at 2.69, 2 at 3.11 and 4 at 3.16 Å) and 4 Pt at 2.71 Å", "Pt": "10 Li at 2.71 to 3.17 Å, 2 Mg at 2.71 Å and 2 In at 2.73 Å", "In": "4 Pt at 2.73 Å and 10 Li (4 at 2.75, 2 at 3.11 and 4 at 3.16 Å)"}, "lowest_mixture_of_other_formulas": [{"formula": "Li2PtIn", "space_group": "F-43m", "share_of_atoms": 0.5, "formation_energy_eV_per_atom": -0.631, "structure_is_from": "the Materials Project"}, {"formula": "Li2MgPt", "space_group": "P-43m", "share_of_atoms": 0.5, "formation_energy_eV_per_atom": -0.551, "structure_is_by_analogy": true}], "energy_above_that_mixture_meV_per_atom": 6}, "notes_on_the_results": {"notes": ["The relaxed crystal is itself among the listed phases, one from OQMD.", "No moments survive from a start with parallel spins."]}, "run_times": {"relaxation_and_ground_state": ["The learned potential PET-MAD, first guess at the structure, which DFT may not use (8 atoms): 12 s on 4 vCPUs (Intel Xeon).", "Our DFT code, r²SCAN single point, 4 runs (8 atoms): from 8 s (256 k-points, light settings) to 22 s (720 k-points) on 4 vCPUs (Intel Xeon), summing to 60 s.", "Our DFT code, r²SCAN relaxation (8 atoms, 294 k-points, 5 steps): 20 s on 4 vCPUs (Intel Xeon).", "Our DFT code, r²SCAN single point with band energies (8 atoms, 392 k-points, bands at 186 k-points): 24 s on 4 vCPUs (Intel Xeon).", "Our DFT code, r²SCAN single point with density of states (8 atoms, 245 k-points, 1,960-point k-mesh for the density of states): 17 s on 4 vCPUs (Intel Xeon).", "Our DFT code, r²SCAN+SOC single point with density of states (8 atoms, 245 k-points, 1,960-point k-mesh for the density of states): 29 s on 16 vCPUs (Intel Xeon).", "Together these used 17 vCPU-minutes."]}}